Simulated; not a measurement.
{"formula": "AuIr2Te4", "space_group": "Fd-3m", "property": "Mössbauer parameters", "of": {"nucleus": "193Ir"}, "method": {"name": "r²SCAN+rVV10", "program": "dft", "known_error": "These runs use's own PAW data, which differ from the ground state's."}, "notes": ["Spin–orbit coupling is left out, which can move the gradients at and beside Au, Ir and Te. In our tests it moved some heavy elements' by next to nothing, and Bi's in Bi₂Se₃ by over half."], "values": {"sites": {"Ir": {"isomer_shift_mm_per_s": -0.34, "quadrupole_splitting_mm_per_s": -1.57, "Vzz_1e21_V_per_m2": -10.2, "asymmetry": 0, "Vzz_axis": "along ⟨111⟩"}}}, "structure": {"origin_choice": 2, "cell": {"a": 11.195}, "sites": [["Au", "8a", 0.125, 0.125, 0.125], ["Ir", "16d", 0.5, 0.5, 0.5], ["Te", "32e", 0.264, 0.264, 0.264]], "relaxed_in": "r²SCAN+rVV10", "starting_structure": "a guess, made by putting other elements into another crystal's structure, and relaxing or resizing it with learned potentials"}, "ground_state": {"method": "r²SCAN+rVV10", "program": "dft", "energy_above_hull_meV_per_atom": 29, "magnetic_order": "none"}, "notes_on_the_results": {"notes": ["The parameters are for atoms at rest. Velocities are for the γ ray of 73 keV. The splitting has the sign of eQVzz, for the ground level's tabulated quadrupole moment Q of +751 mb (Stone, IAEA, INDC(NDS)-0833, 2021).", "By Löwdin's projections in the DFT code, Ir's d orbitals hold 8.14 electrons, and dxy + dx²−y² − (dxz + dyz)/2 − dz² is −0.04, with z along the axis of Vzz. These counts move charge from anions to cations, so they compare only between sites with like neighbours, and to about 0.03 electron. A positive imbalance makes Vzz more positive, but uneven p orbitals, which aren't counted, often outweigh it.", "The isomer shift is against Ir metal, from the density at the nucleus by a straight line that is fitted to the measured shifts of 7 sites. So few sites make the known error itself unsure, and five of them are complex ions, which we calculated in salts of our own choice.", "The remaining notes are on the crystal's structure and ground state.", "Spin–orbit coupling takes the ground state's density of states at the Fermi level from 0.48 to 0.34 per eV per atom."]}, "run_times": {"this_property": ["r²SCAN+rVV10 single point with electric field gradients (14 atoms, 8×8×8 k-mesh): 70 s on 4 vCPUs (Intel Xeon).", "r²SCAN+rVV10 single point with electric field gradients on a coarser k-mesh as a check (14 atoms, 7×7×7 k-mesh): 21 s on 4 vCPUs (Intel Xeon).", "r²SCAN+rVV10 single point (14 atoms, 7×7×7 k-mesh): 40 s on 4 vCPUs (Intel Xeon).", "Together these used 8.7 vCPU-minutes."]}}